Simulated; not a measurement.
{"formula": "Fe5Co3", "space_group": "Pmmm", "property": "relaxed structure and formation energy", "method": {"name": "r²SCAN", "program": "dft", "known_error": "On magnetic metals in our tests, it missed measured formation enthalpies by 0.08 eV per atom and volumes by 2% on average. Its competing phases and elements may have used any of our builds. Put on one zero, their energies agreed within 0.13 meV per atom in nine of ten, but about one magnetic run in fifty ended in another state."}, "notes": ["A learned potential took the relaxation's first steps, and DFT finished it. No distortion of lower symmetry was looked for, except any that an order of spins or orbitals brings, so the crystal may be unstable against one.", "The hull is built from a list of measured and predicted phases of these elements, in the same method. Most of those were relaxed by a learned potential and then loosely by DFT, which in a few left the potential's cell as it was.", "In our tests the cohesive energies of 22 transition metals missed by 0.4 eV per atom on average, and a compound carries its elements' errors in proportion.", "The states at the Fermi level are averaged over about 0.1 eV.", "A label such as Fe1 counts that element's sites, in the structure's order.", "The formation energy is relative to ferromagnetic bcc Fe and ferromagnetic fcc Co (lower in r²SCAN than its usual form).", "r²SCAN puts the magnetic metals Cr, Fe and Co too low in energy beside many of their compounds, so one that has been made can seem unstable, most of all where that element is among its competing phases. In our tests, the formation energies of CoSb, Co₂P, Zr₂Co, HfCo₂, FeGe, FeSi and Cr₃Si lay about 0.1 to 0.2 eV per atom above measured ones, but those of Pt's alloys with Cr or Fe (CrPt₃, FePt, FePt₃ and Fe₃Pt) lay about as far below.", "r²SCAN can give a metal moments that are too large, or that the real one lacks, and can choose the wrong order."], "caution": "Some of these results are doubtful; see the notes after them.", "structure": {"cell": {"a": 2.83, "b": 4.016, "c": 8.039}, "sites": [["Fe", "1a", 0, 0, 0], ["Fe", "1c", 0, 0, 0.5], ["Fe", "1f", 0.5, 0.5, 0], ["Fe", "2r", 0, 0.5, 0.2511], ["Co", "1h", 0.5, 0.5, 0.5], ["Co", "2s", 0.5, 0, 0.2514]], "relaxed_in": "r²SCAN", "before_relaxation": {"source": "a calculated one from the Alexandria database", "space_group": "Pmmm", "cell": {"a": 2.846, "b": 4.025, "c": 8.049}, "sites": [["Fe", "1a", 0, 0, 0], ["Fe", "1c", 0, 0, 0.5], ["Fe", "1f", 0.5, 0.5, 0], ["Fe", "2r", 0, 0.5, 0.2499], ["Co", "1h", 0.5, 0.5, 0.5], ["Co", "2s", 0.5, 0, 0.2512]]}}, "values": {"formation_energy_eV_per_atom": -0.181, "energy_above_hull_meV_per_atom": 0, "cohesive_energy_eV_per_atom": 4.87, "band_gap_eV": 0.0, "states_at_fermi_level_per_eV_per_atom": 0.29, "unenhanced_sommerfeld_coefficient_mJ_per_K2_per_mol_of_atoms": 0.68, "density_g_per_cm3": 8.29, "volume_Å3_per_atom": 11.42, "magnetic_order": "ferromagnetic", "kind_of_order_is_decided_in_this_method": true, "net_moment_μB_per_formula_unit": 19.17, "dimensions_of_bonding": 3, "is_polar": false, "nearest_neighbours_Å": {"Fe–Co": 2.45, "Fe–Fe": 2.46}, "neighbours": {"Fe1": "10 Fe (4 at 2.46, 2 at 2.83 and 4 at 2.85 Å) and 4 Co at 2.47 Å", "Fe2": "8 Co (4 at 2.45 and 4 at 2.46 Å) and 6 Fe at 2.83 Å", "Fe3": "10 Fe (4 at 2.46, 4 at 2.47 and 2 at 2.83 Å) and 4 Co at 2.85 Å", "Fe4": "6 Co (2 at 2.45 and 4 at 2.46 Å) and 8 Fe (2 at 2.47, 4 at 2.83 and 2 at 2.85 Å)", "Co1": "8 Fe (4 at 2.45 and 4 at 2.46 Å) and 6 Co at 2.83 Å", "Co2": "10 Fe (8 at 2.45 to 2.47 and 2 at 2.85 Å) and 4 Co at 2.83 Å"}, "lowest_mixture_of_other_formulas": [{"formula": "Fe9Co7", "space_group": "Pm-3m", "share_of_atoms": 0.588, "formation_energy_eV_per_atom": -0.205, "structure_is_from": "the Materials Project"}, {"formula": "Fe5Co2", "space_group": "R-3m", "share_of_atoms": 0.412, "formation_energy_eV_per_atom": -0.146, "structure_is_from": "Alexandria"}], "energy_above_that_mixture_meV_per_atom": 0}, "notes_on_the_results": {"notes": ["Another structure of this formula, one from the Materials Project in space group Im-3m, lies 1 meV per atom below the crystal, which counts as a tie, and has nearly the same volume."]}, "run_times": {"relaxation_and_ground_state": ["The learned potential PET-OMat, first guess at the structure, which DFT may not use (8 atoms): 9 s on 4 vCPUs (AMD EPYC).", "r²SCAN single point, 23 runs (8 atoms): from 9 s (96 k-points, spin-polarised) to 82 s (512 k-points, spin-polarised, light settings) on 4 vCPUs, summing to 13 min.", "r²SCAN single point, 25 runs (spin-polarised): from 10 s to 60 s (both of those: 16 atoms, 256 k-points, light settings) on 16 vCPUs, summing to 8.8 min.", "r²SCAN relaxation, 4 runs (spin-polarised): from 13 s (8 atoms, 420 k-points, 6 steps) to 51 s (16 atoms, 224 k-points, 8 steps) on 16 vCPUs, summing to 2.1 min.", "r²SCAN single point with band energies (8 atoms, 936 k-points, bands at 388 k-points, spin-polarised): 19 s on 16 vCPUs (AMD EPYC).", "Together these used 3.9 vCPU-hours."]}}